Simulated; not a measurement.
{"formula": "Al2O3", "space_group": "R-3c", "property": "relaxed structure and ground state", "method": {"name": "PBEsol", "program": "VASP 6.6.1", "in_general": "The crystal is relaxed with density functional theory in VASP, a plane-wave PAW code, using PBEsol, a GGA functional, with spin. DFT starts from a learned potential's guess (PET-MAD or PET-OMat) where that lies near the starting structure, and from the starting structure too where the guess goes far. A few collinear magnetic orders are tried wherever a moment survives, and the relaxation keeps the starting symmetry unless such an order lowers it. All this is at 0 K, for perfectly ordered crystals, without zero-point energy, spin–orbit coupling, a Hubbard U or long-range dispersion forces. VASP gives the energies, forces and stresses, and our own optimiser moves the atoms and the cell, with the stress corrected for the finite cutoff."}, "values": {"volume_Å3_per_atom": 8.57, "density_g_per_cm3": 3.95, "formation_energy_eV_per_atom": -3.106, "band_gap_eV": 6.03, "least_direct_gap_eV": 6.03, "magnetic_order": "none"}, "structure": {"cell": {"a": 4.776, "c": 13.017}, "sites": [["Al", "12c", 0, 0, 0.1479], ["O", "18e", 0.3058, 0, 0.25]], "relaxed_in": "PBEsol", "starting_structure": "a measured one from the Crystallography Open Database", "before_relaxation": {"space_group": "R-3c", "cell": {"a": 4.758, "c": 12.99}, "sites": [["Al", "12c", 0, 0, 0.1477], ["O", "18e", 0.3062, 0, 0.25]]}}, "measured": ["Measured at 298 K: a = 4.758 Å and c = 12.990 Å (Schreyer et al., Journal of Applied Crystallography, 2014; COD 2300448). The relaxed volume is 1.0% larger. In the measured cell, the relaxed fractional coordinates put every atom within 0.01 Å of its measured place."], "notes_on_the_results": {"notes": ["Relaxed Al₂O₃: space group R-3c, 10 atoms in the primitive cell, 8.57 Å³ per atom, 3.95 g/cm³", "Neighbours: Al has 6 O (3 at 1.86 and 3 at 1.97 Å) [AlO₆ octahedron, angles 80 to 101°]. O has 4 Al (2 at 1.86 and 2 at 1.97 Å). The shortest Al–Al distance is 2.66 Å.", "Formation energy: −3.106 eV per atom, from fcc Al (space group Fm-3m) and O₂ molecules.", "Magnetism: no moments survive from a start with parallel spins.", "Band gap (PBEsol): 6.03 eV, direct, at Γ."]}, "run_times": {"this_calculation": ["VASP, PBEsol single point, 2 runs (10 atoms): 13 s (245 k-points) and 17 s (4×4×4 k-mesh, spin-polarised, light settings) on 16 vCPUs.", "The learned potential PET-OMat, finite-difference Hessian to precondition DFT's relaxation (10 atoms): 11 s on 4 vCPUs (AMD EPYC).", "VASP, PBEsol relaxation (10 atoms, 4×4×4 k-mesh, 3 steps): 20 s on 16 vCPUs (AMD EPYC).", "VASP, PBEsol single point with band energies (10 atoms, 100 k-points, bands at 112 k-points): 20 s on 16 vCPUs (AMD EPYC).", "Together these used 19 vCPU-minutes."]}}